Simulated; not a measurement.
{"formula": "BaHCl", "space_group": "P4/nmm", "property": "large polarons", "method": {"name": "r²SCAN, by Fröhlich's model and Feynman's solution of it, from the band masses, the Born charges and the vibrations at Γ", "program": "dft", "known_error": "In our tests on six simple semiconductors and halides, the electrons' coupling lay within 20% of the value that follows from measurements in five (listed by Devreese, arXiv:cond-mat/0004497) and was half of it in CuCl (whose measured phonon we took from memory), and holes, edges of d or f bands and compounds of Pb, Bi or Po weren't tested."}, "notes": ["Masses are in electron masses, at the polar phonons' energy from each band edge, and α is the Fröhlich coupling. The model leaves out short-range forces, which can trap a carrier whatever its α.", "The remaining notes are on the crystal's structure and ground state.", "The gap in r²SCAN is typically 20 to 30% too narrow, by our tests."], "values": {"electron_frohlich_coupling": 2.5, "electron_polaron_binding_meV": 118, "electron_polaron_mass_m_e": 0.92, "hole_frohlich_coupling": 5.53, "hole_polaron_binding_meV": null, "hole_polaron_mass_m_e": null, "mean_longitudinal_polar_phonon_meV": 46}, "structure": {"origin_choice": 2, "cell": {"a": 4.401, "c": 7.233}, "sites": [["Ba", "2c", 0.25, 0.25, 0.2075], ["H", "2a", 0.75, 0.25, 0], ["Cl", "2c", 0.25, 0.25, 0.654]], "relaxed_in": "r²SCAN", "starting_structure": "a measured one from the Crystallography Open Database"}, "ground_state": {"method": "r²SCAN", "program": "dft", "energy_above_hull_meV_per_atom": 0, "magnetic_order": "none"}, "notes_on_the_results": {"notes": ["ε∞ is 3.39 and ε₀ is 8.57, and 1/ε∞ − 1/ε₀, as a mean over directions, is 0.178. The longitudinal polar modes that screen most lie between 21 and 119 meV. One mean stands for them only roughly.", "Electrons, at Z: the conductivity mass is 0.55, and α uses ⟨√m⟩² = 0.56. Summed over the polar modes, α is 2.50, and with a mean phonon of 45 meV the length √(ħ/2mω) is 12.3 Å. The polaron is bound by 118 meV, and its mass is 0.92.", "Holes, at Z: the conductivity mass is 1.7, and α uses ⟨√m⟩² = 2.8. Summed over the polar modes, α is 5.53, and with a mean phonon of 47 meV the length √(ħ/2mω) is 5.4 Å. The polaron is bound by 286 meV, and its mass is 26. With the band's anisotropy, the coupling adds to the polaron's mass, to first order, as α = 9.54 would in a round band. By direction and band, the masses run from about 0.49 to 13 or more, so one mass stands for them only roughly. The polaron's binding and mass count as no value, since so strongly coupled a carrier may well trap itself and hop, which a large polaron's model doesn't describe.", "Each band within 0.12 eV of an edge is calculated out to 0.4 Å⁻¹ from it, and interpolated smoothly between the calculated directions. The conductivity mass is from the carriers' mean squared speed in those bands, by Boltzmann's weights. Their kT is set to two fifths of the phonons' energy, so that a parabolic band's current would be carried at that energy.", "For the coupling and the range of masses, a band is taken as a parabola in each direction, which understates α and the polaron's mass where it flattens further out. Where it doesn't reach the phonons' energy, the parabola is fitted where it comes nearest to that, and is rough. In the coupling, a split-off band counts by its Boltzmann factor at 300 K, or is left out if it's over 0.04 eV away and flat in some direction. A polaron's mass is the conductivity mass times the factor that Feynman's whole solution gives for the ellipsoid that best fits its band."]}, "run_times": {"this_property": ["r²SCAN DFPT Γ-point phonons, permittivity and Born charges with their ground state (6 atoms, 64 k-points, further k-points of its own for the field's response): 22 s on 4 vCPUs (AMD EPYC).", "r²SCAN single point with band energies (6 atoms, 64 k-points, bands at 49 k-points): 7 s on 4 vCPUs (AMD EPYC).", "Together these used 1.9 vCPU-minutes."]}}